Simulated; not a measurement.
{"series": "Ions by the loss of OH from SOₙ(OH), in the gas", "what_changes": "the number of O ligands, n", "about": "These values are gathered from the members' own records, and the series may have further members that aren't given here. A pair of members is compared in the methods that have both. The methods disagree on it if two put it in opposite orders, each by more than any stated margin, and it's otherwise too close to tell if one is within that margin. Signs are counted likewise. A percentage is null where the mean size is within the margin. Agreement between methods doesn't show that they're right.", "quantities": [{"quantity": "the threshold at 0 K of dissociative attachment, with the electron on what is lost, in eV", "methods_and_checks": ["A threshold is the least energy that an electron has to bring for the parts at rest, with no barrier or resonance calculated, and a negative one means that the step gives out energy. Single points in PySCF, in a triple-zeta basis with diffuse functions (quadruple zeta for CCSD(T)), on ωB97X-D3(BJ) structures, with a shared spin–orbit shift and, unless the value is vertical, zero-point energy. A member may never have been made. Each ion has the lowest form that any start reached. Other isomers weren't searched for, and may lie lower. Thresholds of attachment aren't checked against measurements."], "members": [{"member": "e⁻ + S(OH) → S + OH⁻", "ωB97M-V": 1.67, "PBE0-D3(BJ)": 1.73, "r²SCAN-D4": 1.7, "B2GP-PLYP-D3(BJ)": 1.45, "CCSD(T)": 1.42}, {"member": "e⁻ + SO(OH) → SO + OH⁻", "ωB97M-V": 1.22, "PBE0-D3(BJ)": 1.29, "r²SCAN-D4": 1.2, "B2GP-PLYP-D3(BJ)": 1.04, "CCSD(T)": 1.06}, {"member": "e⁻ + SO2(OH) → SO2 + OH⁻", "ωB97M-V": -0.59, "PBE0-D3(BJ)": -0.22, "r²SCAN-D4": -0.2, "B2GP-PLYP-D3(BJ)": -0.65, "CCSD(T)": -0.71}], "agreement": {"margin": 0.05, "all methods": {"on_each_member's_sign": {"agree": 3, "disagree": 0}, "on_each_pair's_order": {"agree": 3, "disagree": 0}}, "PBE0-D3(BJ) against ωB97M-V": {"on_each_member's_sign": {"agree": 3, "disagree": 0}, "on_each_pair's_order": {"agree": 3, "disagree": 0}, "mean_difference": 0.167, "mean_absolute_difference_as_percent_of_the_mean_size": 14.4, "mean_absolute_difference_in_changes_between_members_as_percent_of_their_mean_size": 13.7}, "r²SCAN-D4 against ωB97M-V": {"on_each_member's_sign": {"agree": 3, "disagree": 0}, "on_each_pair's_order": {"agree": 3, "disagree": 0}, "mean_difference": 0.133, "mean_absolute_difference_as_percent_of_the_mean_size": 12.6, "mean_absolute_difference_in_changes_between_members_as_percent_of_their_mean_size": 18.1}, "B2GP-PLYP-D3(BJ) against ωB97M-V": {"on_each_member's_sign": {"agree": 3, "disagree": 0}, "on_each_pair's_order": {"agree": 3, "disagree": 0}, "mean_difference": -0.153, "mean_absolute_difference_as_percent_of_the_mean_size": 13.2, "mean_absolute_difference_in_changes_between_members_as_percent_of_their_mean_size": 7.1}, "CCSD(T) against ωB97M-V": {"on_each_member's_sign": {"agree": 3, "disagree": 0}, "on_each_pair's_order": {"agree": 3, "disagree": 0}, "mean_difference": -0.177, "mean_absolute_difference_as_percent_of_the_mean_size": 15.2, "mean_absolute_difference_in_changes_between_members_as_percent_of_their_mean_size": 5.8}}}, {"quantity": "the threshold at 0 K of dissociative ionisation, in eV", "methods_and_checks": ["A threshold is the least energy that an electron has to bring for the parts at rest, with no barrier or resonance calculated, and a negative one means that the step gives out energy. Single points in PySCF, in a triple-zeta basis with diffuse functions (quadruple zeta for CCSD(T)), on ωB97X-D3(BJ) structures, with a shared spin–orbit shift and, unless the value is vertical, zero-point energy. A member may never have been made. Each ion has the lowest form that any start reached. Other isomers weren't searched for, and may lie lower. The check that follows covers only the members that are marked as within it. On 16 measured thresholds of dissociative ionisation (of halomethanes, three hydrides and three carbonyls), ωB97M-V is off by a mean of 0.25 eV (2.1%), which passes the limit of 3% that was set beforehand, as do its trends."], "members": [{"member": "e⁻ + S(OH) → S⁺ + OH + 2 e⁻", "ωB97M-V": 13.76, "PBE0-D3(BJ)": 13.71, "r²SCAN-D4": 13.68, "B2GP-PLYP-D3(BJ)": 13.45, "CCSD(T)": 13.45}, {"member": "e⁻ + SO(OH) → SO⁺ + OH + 2 e⁻", "ωB97M-V": 13.22, "PBE0-D3(BJ)": 13.39, "r²SCAN-D4": 13.39, "B2GP-PLYP-D3(BJ)": 13.09, "CCSD(T)": 13.09}, {"member": "e⁻ + SO2(OH) → SO2⁺ + OH + 2 e⁻", "ωB97M-V": 13.48, "PBE0-D3(BJ)": 13.57, "r²SCAN-D4": 13.43, "B2GP-PLYP-D3(BJ)": 13.32, "CCSD(T)": 13.38}], "agreement": {"margin": 0.05, "all methods": {"on_each_member's_sign": {"agree": 3, "disagree": 0}, "on_each_pair's_order": {"agree": 2, "disagree": 0, "too_close_to_tell": 1}}, "PBE0-D3(BJ) against ωB97M-V": {"on_each_member's_sign": {"agree": 3, "disagree": 0}, "on_each_pair's_order": {"agree": 3, "disagree": 0}, "mean_difference": 0.07, "mean_absolute_difference_as_percent_of_the_mean_size": 0.8, "mean_absolute_difference_in_changes_between_members_as_percent_of_their_mean_size": 40.7}, "r²SCAN-D4 against ωB97M-V": {"on_each_member's_sign": {"agree": 3, "disagree": 0}, "on_each_pair's_order": {"agree": 2, "disagree": 0, "too_close_to_tell": 1}, "mean_difference": 0.0133, "mean_absolute_difference_as_percent_of_the_mean_size": 0.7, "mean_absolute_difference_in_changes_between_members_as_percent_of_their_mean_size": 46.3}, "B2GP-PLYP-D3(BJ) against ωB97M-V": {"on_each_member's_sign": {"agree": 3, "disagree": 0}, "on_each_pair's_order": {"agree": 3, "disagree": 0}, "mean_difference": -0.2, "mean_absolute_difference_as_percent_of_the_mean_size": 1.5, "mean_absolute_difference_in_changes_between_members_as_percent_of_their_mean_size": 33.3}, "CCSD(T) against ωB97M-V": {"on_each_member's_sign": {"agree": 3, "disagree": 0}, "on_each_pair's_order": {"agree": 3, "disagree": 0}, "mean_difference": -0.18, "mean_absolute_difference_as_percent_of_the_mean_size": 1.3, "mean_absolute_difference_in_changes_between_members_as_percent_of_their_mean_size": 38.9}}}, {"quantity": "the threshold at 0 K of dissociative attachment, with the electron on what remains, in eV", "methods_and_checks": ["A threshold is the least energy that an electron has to bring for the parts at rest, with no barrier or resonance calculated, and a negative one means that the step gives out energy. Single points in PySCF, in a triple-zeta basis with diffuse functions (quadruple zeta for CCSD(T)), on ωB97X-D3(BJ) structures, with a shared spin–orbit shift and, unless the value is vertical, zero-point energy. A member may never have been made. Each ion has the lowest form that any start reached. Other isomers weren't searched for, and may lie lower. Thresholds of attachment aren't checked against measurements."], "members": [{"member": "e⁻ + S(OH) → S⁻ + OH", "ωB97M-V": 1.25, "PBE0-D3(BJ)": 1.24, "r²SCAN-D4": 1.18, "B2GP-PLYP-D3(BJ)": 1.18, "CCSD(T)": 1.17}, {"member": "e⁻ + SO(OH) → SO⁻ + OH", "ωB97M-V": 1.79, "PBE0-D3(BJ)": 1.81, "r²SCAN-D4": 1.83, "B2GP-PLYP-D3(BJ)": 1.76, "CCSD(T)": 1.75}, {"member": "e⁻ + SO2(OH) → SO2⁻ + OH", "ωB97M-V": -0.05, "PBE0-D3(BJ)": 0.05, "r²SCAN-D4": 0.13, "B2GP-PLYP-D3(BJ)": -0.08, "CCSD(T)": -0.03}], "agreement": {"margin": 0.05, "all methods": {"on_each_member's_sign": {"agree": 2, "disagree": 1}, "on_each_pair's_order": {"agree": 3, "disagree": 0}}, "PBE0-D3(BJ) against ωB97M-V": {"on_each_member's_sign": {"agree": 2, "disagree": 0, "too_close_to_tell": 1}, "on_each_pair's_order": {"agree": 3, "disagree": 0}, "mean_difference": 0.0367, "mean_absolute_difference_as_percent_of_the_mean_size": 4.2, "mean_absolute_difference_in_changes_between_members_as_percent_of_their_mean_size": 6.0}, "r²SCAN-D4 against ωB97M-V": {"on_each_member's_sign": {"agree": 2, "disagree": 0, "too_close_to_tell": 1}, "on_each_pair's_order": {"agree": 3, "disagree": 0}, "mean_difference": 0.05, "mean_absolute_difference_as_percent_of_the_mean_size": 9.4, "mean_absolute_difference_in_changes_between_members_as_percent_of_their_mean_size": 13.6}, "B2GP-PLYP-D3(BJ) against ωB97M-V": {"on_each_member's_sign": {"agree": 2, "disagree": 0, "too_close_to_tell": 1}, "on_each_pair's_order": {"agree": 3, "disagree": 0}, "mean_difference": -0.0433, "mean_absolute_difference_as_percent_of_the_mean_size": 4.2, "mean_absolute_difference_in_changes_between_members_as_percent_of_their_mean_size": 2.2}, "CCSD(T) against ωB97M-V": {"on_each_member's_sign": {"agree": 2, "disagree": 0, "too_close_to_tell": 1}, "on_each_pair's_order": {"agree": 3, "disagree": 0}, "mean_difference": -0.0333, "mean_absolute_difference_as_percent_of_the_mean_size": 4.5, "mean_absolute_difference_in_changes_between_members_as_percent_of_their_mean_size": 5.4}}}]}